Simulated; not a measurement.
{"property": "core-level binding energies and their shifts (XPS)", "surface": "W(110), with half a layer of O in threefold hollows (2×1)", "species": "What this step leaves on the surface.", "step": "Dissociative adsorption, on W(110), with half a layer of O in threefold hollows (2×1): NH₃ dissociates at a bond to H", "equation": "NH₃ → NH₂* + H*", "notation": "A star marks what is bound to the surface.", "molecules": ["NH₃, ammonia"], "structure_from": "r²SCAN+rVV10 in our DFT code relaxed it, after a search with a learned potential. In that functional the step's energy is -1.72 eV, where a negative one is downhill. That doesn't show that the step occurs, and the product may have lower forms.", "series": ["Core levels after a step on several surfaces: NH₃ dissociates at a bond to H, changing the surface", "Core levels after a step on W(110), with half a layer of O in threefold hollows (2×1): HY dissociates at a bond to H, changing the molecule HY"], "slab": "The slab was cut from the bulk crystal, with 4 atomic layers. The lowest 2 are held at the bulk's places. Here its cell has 64 W, 8 O, N and 3 H in all, on 1.13 nm², which makes 0.88 of the added species per nm².", "definition": "A binding energy is the energy that takes one electron out of that atom's core shell, with the other electrons relaxed and the nuclei held, as in the main line of an X-ray photoelectron spectrum (XPS). It counts from the Fermi level. For a shift from a gas, the clean face's work function is added. A shift is this line less the other, so that a positive one is a higher binding energy. Its initial-state part is the change in the depth of the shell's Kohn–Sham level without a hole, and its final-state part is the rest, which is negative where the hole is better screened. Satellites, multiplets and vibrations are left out.", "method": "Plane-wave PAW DFT in VASP 6.6.1, in r²SCAN, RPBE and PBEsol, all on that one structure, with a cutoff of 450 eV, real-space projectors, Gaussian smearing of 0.15 eV, a Γ-centred 3×3 mesh, and the Coulomb kernel cut off across the vacuum. The PAW files are W_sv_GW, O, N_GW and H. Each energy is the difference of two self-consistent total energies, with and without the hole (ΔSCF). The hole is spherical and has no spin, and the rest of the core is frozen. The runs have no spin. The electron goes to the Fermi level. Our own classical correction, for a charge and its mirror image with the calculated dipole, takes out the repulsion of the hole's periodic images. Charges are Bader's, from critic2, and count the hole's own. They're only a rough guide to a shift, since a hole makes its atom's basin swell, and the border between two atoms of one element moves easily. So a species' gain of Bader electrons overstates what the hole draws from the slab, most of all where its atom is bonded to the surface. A bond here is a distance within about 0.4 Å of the sum of two covalent radii.", "scale": "The calculation gives only differences, so each functional is made to match one measured line of each element, which no shift depends on: N 1s at 405.52 eV in NH3 gas (as given by Jana and Herbert, 2023); W 4f7/2 at 31.4 eV from the Fermi level in tungsten (as given by the X-Ray Data Booklet).", "known_errors": "Our lab check was on faces of metals, clean and with atoms or small molecules. r²SCAN missed 19 measured shifts of the substrate's own top atoms by 0.07 eV on average, or 20% of their mean size (RPBE by 0.06 eV and PBEsol by 0.06 eV), and by 0.1 at most, and had the right sign in 15 of the 15 of 0.2 eV or more. It missed 34 binding energies by 0.20 eV on average, or 0.05% (RPBE by 0.26 eV and PBEsol by 0.27 eV), and by 0.7 at most. In a change of those from one species or surface to another it missed by 0.29 eV, or 23% of the changes' mean size. That met our own marks. It had no case like this one, with such a species on this sort of substrate, so these values' errors may be larger. On the molecules by which we chose the PAW files, r²SCAN's shifts differed on average from those of all-electron PySCF, whose whole core relaxes, by 0.04 eV for N (1%; 8 molecules; 0.02 eV in the final-state part alone) and 0.07 eV for W (1%; 4 molecules; 0.03 eV in the final-state part alone). In tests on Al, Cu or Ru, a line moved by 0.02 eV on average and 0.07 at most with the holes twice as far apart, at the same coverage (6 holes, in PBEsol); by 0.01 eV on average and 0.02 at most with a finer k-mesh (6 holes, in PBEsol); by 0.04 eV on average and 0.14 at most with a cutoff of 600 eV and exact projectors (6 holes, in r²SCAN). At the top of a tall species the holes' distance moved one by 0.11 eV. No thicker slab of a metal was tested. No shift of a surface species from a free molecule was checked against measurements, and such a one also has the error of the face's vacuum level. The lines are for this coverage, and include the field of the species in the other cells. In three PBEsol tests outside metals, a quarter of the coverage moved a line by 0.14 to 0.37 eV, or 14 to 27% of the species' change to the vacuum level. A line also depends on its structure: bonds 0.02 Å shorter moved one molecule's Hf 4f by 0.22 eV.", "substrate": {"about": "Its own lines are of a hole in a supercell of 64 atoms of the bulk crystal, at the slab's calculated lattice. The scales' crystals have lattices of their own, so even a pure metal's line can differ a little from the one that sets its scale.", "binding_energy_eV": {"W 4f7/2": {"r²SCAN": 31.39, "RPBE": 31.39, "PBEsol": 31.39}}, "clean_face's_work_function_eV": {"r²SCAN": 5.08, "RPBE": 4.87, "PBEsol": 5.15}, "work_function_with_the_species_in_r²SCAN_eV": 4.82}, "lines": [{"line": "N 1s", "atom": "N1", "which_is": "N in NH2, bonded to 2 H, and to 2 W of the surface", "atoms_like_it_with_itself": 1, "bond_lengths_ang": {"H": [1.02, 1.02], "surface W": [2.13, 2.15]}, "height_over_the_clean_face's_outermost_heavy_atom_ang": 0.6, "binding_energy_eV": {"r²SCAN": 398.16, "RPBE": 398.24, "PBEsol": 398.3}, "shifts": [{"from": "free NH3's N bonded to 3 H", "eV": {"r²SCAN": -2.28, "RPBE": -2.41, "PBEsol": -2.07}, "initial-state_part_in_r²SCAN_eV": 1.93, "final-state_part_in_r²SCAN_eV": -4.21}], "in_r²SCAN": {"bader_charge_without_and_with_the_hole_e": [-1.31, -1.28], "species'_gain_of_bader_electrons_with_the_hole": 0.51, "correction_for_the_hole's_images_already_included_eV": -0.01}}, {"line": "W 4f7/2", "atom": "W2", "which_is": "surface W bonded to O and 10 W, and to N of the species", "atoms_like_it_with_itself": 1, "bond_lengths_ang": {"O": [2.08], "W": "2.64 to 3.22", "species N": [2.13]}, "height_over_the_clean_face's_outermost_heavy_atom_ang": -1.1, "binding_energy_eV": {"r²SCAN": 31.7, "RPBE": 31.66, "PBEsol": 31.66}, "shifts": [{"from": "the substrate's own line", "eV": {"r²SCAN": 0.31, "RPBE": 0.27, "PBEsol": 0.27}, "initial-state_part_in_r²SCAN_eV": 0.44, "final-state_part_in_r²SCAN_eV": -0.13}], "in_r²SCAN": {"bader_charge_without_and_with_the_hole_e": [0.73, 0.19], "correction_for_the_hole's_images_already_included_eV": 0.0}}, {"line": "W 4f7/2", "atom": "W3", "which_is": "surface W bonded to H, O and 10 W", "atoms_like_it_with_itself": 1, "bond_lengths_ang": {"H": [1.84], "O": [2.07], "W": "2.63 to 3.22"}, "height_over_the_clean_face's_outermost_heavy_atom_ang": -1.1, "binding_energy_eV": {"r²SCAN": 31.58, "RPBE": 31.56, "PBEsol": 31.55}, "shifts": [{"from": "the substrate's own line", "eV": {"r²SCAN": 0.19, "RPBE": 0.17, "PBEsol": 0.16}, "initial-state_part_in_r²SCAN_eV": 0.3, "final-state_part_in_r²SCAN_eV": -0.11}], "in_r²SCAN": {"bader_charge_without_and_with_the_hole_e": [0.57, 0.01], "correction_for_the_hole's_images_already_included_eV": 0.0}}, {"line": "W 4f7/2", "atom": "W4", "which_is": "surface W bonded to 2 O and 10 W, and to N of the species", "atoms_like_it_with_itself": 1, "bond_lengths_ang": {"O": [2.05, 2.13], "W": "2.64 to 3.22", "species N": [2.15]}, "height_over_the_clean_face's_outermost_heavy_atom_ang": -1.1, "binding_energy_eV": {"r²SCAN": 31.83, "RPBE": 31.8, "PBEsol": 31.8}, "shifts": [{"from": "the substrate's own line", "eV": {"r²SCAN": 0.44, "RPBE": 0.41, "PBEsol": 0.41}, "initial-state_part_in_r²SCAN_eV": 0.5, "final-state_part_in_r²SCAN_eV": -0.06}], "in_r²SCAN": {"bader_charge_without_and_with_the_hole_e": [0.91, 0.34], "correction_for_the_hole's_images_already_included_eV": 0.0}}, {"line": "W 4f7/2", "atom": "W5", "which_is": "surface W bonded to H, 2 O and 10 W", "atoms_like_it_with_itself": 1, "bond_lengths_ang": {"H": [1.93], "O": [2.04, 2.1], "W": "2.63 to 3.21"}, "height_over_the_clean_face's_outermost_heavy_atom_ang": -1.1, "binding_energy_eV": {"r²SCAN": 31.8, "RPBE": 31.77, "PBEsol": 31.76}, "shifts": [{"from": "the substrate's own line", "eV": {"r²SCAN": 0.41, "RPBE": 0.38, "PBEsol": 0.37}, "initial-state_part_in_r²SCAN_eV": 0.48, "final-state_part_in_r²SCAN_eV": -0.07}], "in_r²SCAN": {"bader_charge_without_and_with_the_hole_e": [0.77, 0.21], "correction_for_the_hole's_images_already_included_eV": 0.0}}], "agreement_of_the_functionals": {"shifts_whose_sign_they_agree_on": 5, "shifts_whose_sign_they_disagree_on": 0, "their_mean_span": "0.10 eV, or 14% of the shifts' mean size"}, "clean_face's_top_atoms'_binding_energies_in_r²SCAN_eV": ["W bonded to 2 O and 10 W, 1.1 Å deep: 31.77", "W bonded to O and 10 W, 1.2 Å deep: 31.50", "W bonded to 14 W, 3.4 Å deep: 31.40"], "structure": {"about": "In Å, with z along the outward normal. The atoms with lines are numbered, and the rest of the species and the slab's nearest atoms follow.", "cell_ang": [[10.951, 0.0, 0.0], [-3.65, 10.325, 0.0], [0.0, 0.0, 20.0]], "atoms": ["N1 0.00 0.00 0.00", "W2 1.28 -0.13 -1.70", "W3 2.16 -2.74 -1.72", "W4 -1.35 -0.21 -1.66", "W5 -0.47 -2.83 -1.72", "H 0.02 -0.80 0.63", "H -0.08 0.84 0.57", "H 0.90 -2.54 -0.39", "O -1.88 -1.94 -0.55", "O -2.80 0.74 -0.56", "O 3.64 -1.87 -0.56", "O 2.77 0.74 -0.54", "O -0.96 -4.52 -0.58", "W -1.39 -4.08 -3.96", "W 3.09 -5.29 -1.78", "W -2.27 2.36 -1.73", "W 1.35 -4.06 -3.98", "W 3.17 -1.47 -3.93", "W 2.27 1.10 -3.94", "W 0.46 -5.41 -1.73", "W 0.43 -1.48 -3.96", "W -0.48 1.08 -3.97", "W 0.37 2.50 -1.81", "W -2.31 -1.50 -3.96", "W -3.28 -2.68 -1.80", "W 4.11 -0.23 -1.73", "W -4.19 -0.12 -1.78", "W 5.01 -2.80 -1.73", "W -2.38 -5.27 -1.79", "O 4.52 -4.45 -0.59", "W 3.21 2.35 -1.73"]}, "run_times": ["the ground state of a slab in VASP, in PBEsol and then RPBE and then r²SCAN (76 atoms): 3,151 s on 16 vCPUs (Intel Xeon).", "a core hole of a slab in VASP, in PBEsol and then RPBE and then r²SCAN, 5 runs (76 atoms): 5,795 to 7,536 s each on 16 vCPUs (AMD EPYC, Intel Xeon)."]}